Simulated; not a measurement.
{"formula": "TmAu", "space_group": "Pm-3m", "property": "relaxed structure and ground state", "method": {"name": "r²SCAN", "program": "VASP 6.6.1", "in_general": "The crystal is relaxed with density functional theory in VASP, a plane-wave PAW code, using r²SCAN, a meta-GGA functional, with spin. DFT starts from a learned potential's guess (PET-MAD or PET-OMat) where that lies near the starting structure, and from the starting structure too where the guess goes far. A few collinear magnetic orders are tried wherever a moment survives, and the relaxation keeps the starting symmetry unless such an order lowers it. All this is at 0 K, for perfectly ordered crystals, without zero-point energy, spin–orbit coupling, a Hubbard U or long-range dispersion forces. VASP gives the energies, forces and stresses, and our own optimiser moves the atoms and the cell, with the stress corrected for the finite cutoff.", "caveats": ["Holding 4f in the core leaves false steps in formation energy. Beyond La's own error against measurement, our sesquioxides in plain r²SCAN are bound too weakly by 0.4 eV for each Pr, 0.2 for Nd and 0.1 for Sm, Gd or Lu, and too strongly by 0.1 for Tb to Er and 0.25 for Tm.", "The steps are smaller in halides and alloys. The energy above competing phases mostly cancels these steps. A frozen 4f shell overstates the lanthanides' contraction. In our r²SCAN tests against measured cells, insulators' volumes were typically 2% too large with Pr or Nd and 1 to 2% too small with Dy to Tm, against 0.5% too large with Y, La or Lu.", "Our PAW files hold the 4f electrons of Tm in the core, as those of a trivalent ion, so its 4f moments and levels are left out unless a method treats that shell by name."]}, "notes": ["Tm is calculated as trivalent, with its 4f electrons held in the core, so their moment and levels are left out.", "Holding 4f in the core leaves false steps in formation energy. Beyond La's own error against measurement, our sesquioxides in plain r²SCAN are bound too weakly by 0.4 eV for each Pr, 0.2 for Nd and 0.1 for Sm, Gd or Lu, and too strongly by 0.1 for Tb to Er and 0.25 for Tm. The steps are smaller in halides and alloys. The energy above competing phases mostly cancels these steps. A frozen 4f shell overstates the lanthanides' contraction. In our r²SCAN tests against measured cells, insulators' volumes were typically 2% too large with Pr or Nd and 1 to 2% too small with Dy to Tm, against 0.5% too large with Y, La or Lu."], "structure": {"cell": {"a": 3.522}, "sites": [["Tm", "1a", 0, 0, 0], ["Au", "1b", 0.5, 0.5, 0.5]], "relaxed_in": "r²SCAN", "starting_structure": "a measured one from the Crystallography Open Database", "before_relaxation": {"space_group": "Pm-3m", "cell": {"a": 3.52}, "sites": [["Tm", "1a", 0, 0, 0], ["Au", "1b", 0.5, 0.5, 0.5]]}}, "values": {"volume_Å3_per_atom": 21.85, "density_g_per_cm3": 13.9, "band_gap_eV": 0.0, "magnetic_order_without_4f_moments": "none"}, "measured": ["Measured at an unlisted temperature: a = 3.520 Å (McMasters et al., Journal of the Less Common Metals, 1971; COD 1510316). The relaxed volume is 0.2% larger."], "notes_on_the_results": {"notes": ["Relaxed TmAu: space group Pm-3m, 2 atoms in the primitive cell, 21.85 Å³ per atom, 13.90 g/cm³", "Neighbours: Tm has 8 Au at 3.05 Å and 6 Tm at 3.52 Å. Au has 8 Tm at 3.05 Å and 6 Au at 3.52 Å.", "Formation energy: −0.966 eV per atom, from hcp Tm (space group P6_3/mmc) and fcc Au (space group Fm-3m).", "Magnetism: no moments. No lower state came from starting with parallel or opposed spins. Tm's 4f moment is left out, since its 4f electrons are held in the core.", "Band gap (r²SCAN): none, so it is a metal. The density of states at the Fermi level, averaged over about 0.1 eV, is 0.46 per eV per atom."]}, "run_times": {"this_calculation": ["VASP, r²SCAN single point, 7 runs (light settings): from 21 s (2 atoms, 5×5×5 k-mesh, spin-polarised) to 2.1 min (4 atoms, 512 k-points, spin-polarised) on 4 vCPUs (AMD EPYC), summing to 7.3 min.", "The learned potential PET-OMat, finite-difference Hessian to precondition DFT's relaxation, 2 runs (2 atoms): 7 to 8 s each on 4 vCPUs (Intel Xeon).", "VASP, r²SCAN relaxation, 2 runs (2 atoms, 2 steps): 48 s (11×11×11 k-mesh) and 81 s (2,916 k-points) on 4 vCPUs (AMD EPYC).", "VASP, r²SCAN single point with band energies (2 atoms, 11×11×11 k-mesh, bands at 118 k-points): 41 s on 4 vCPUs (AMD EPYC).", "Together these used 42 vCPU-minutes."]}}